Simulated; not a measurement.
{"formula": "Hg3Se2S", "space_group": "Cmc2_1", "property": "shifts of the vibrations at Γ with pressure", "method": {"name": "harmonic modes at Γ, from force constants by displacements in r²SCAN+rVV10, in cells with 2% less and more volume, with the shape and atoms relaxed", "program": "The DFT code, with our own scripts for the modes and their slopes", "known_error": "In our only test on a metal, Sb, the slope was nearly twice the measured one, while in 14 insulators without moments, half of 62 measured slopes, all under 10 cm⁻¹ per GPa, were met within 0.4."}, "notes": ["A Grüneisen parameter is −d ln ν/d ln V, and a slope is that times the frequency over the bulk modulus, both at zero pressure and 0 K.", "Under 50 cm⁻¹ neither a Grüneisen parameter nor a slope counts as a value, since a small error in the forces can change them much.", "In our tests, two codes' Grüneisen parameters differed by up to 0.15 for lines above 170 cm⁻¹, and mostly by up to 0.4 for those from 90 to 150, and none under 90 was compared. For a line near 90 cm⁻¹ that pressure softens fast, they were −5.9 and −4.4.", "In our tests on 20 non-magnetic metals in r²SCAN, 1.5 times the k-points along each axis changed the highest line's Grüneisen parameter by 3% or less in 18, and by 10 and 14% in the other two.", "The k-points can move a metal's low modes far: in our tests a denser mesh raised one by half in one metal, and made a large imaginary one real in another.", "The values leave out spin–orbit coupling."], "caution": "Some of these results are doubtful; see the notes after them.", "values": {"highest_mode_slope_cm-1_per_GPa": 9.0, "highest_mode_gruneisen_parameter": 1.88, "least_gruneisen_parameter_of_modes_from_50_cm-1": 1.1, "modes": [{"frequency_cm-1": 16, "symmetry": "A1", "allowed_in": "Raman and infrared", "gruneisen_parameter": null, "slope_cm-1_per_GPa": null, "kinetic_energy_and_motion": "Hg 84%, Se 15%"}, {"frequency_cm-1": 17, "symmetry": "A2", "allowed_in": "Raman", "gruneisen_parameter": null, "slope_cm-1_per_GPa": null, "kinetic_energy_and_motion": "Hg 84%"}, {"frequency_cm-1": 19, "symmetry": "A1", "allowed_in": "Raman and infrared", "gruneisen_parameter": null, "slope_cm-1_per_GPa": null, "kinetic_energy_and_motion": "Hg 91%"}, {"frequency_cm-1": 19, "symmetry": "B1", "allowed_in": "Raman and infrared", "gruneisen_parameter": null, "slope_cm-1_per_GPa": null, "kinetic_energy_and_motion": "Hg 90%"}, {"frequency_cm-1": 25, "symmetry": "A2", "allowed_in": "Raman", "gruneisen_parameter": null, "slope_cm-1_per_GPa": null, "kinetic_energy_and_motion": "Hg 89%"}, {"frequency_cm-1": 25, "symmetry": "B1", "allowed_in": "Raman and infrared", "gruneisen_parameter": null, "slope_cm-1_per_GPa": null, "kinetic_energy_and_motion": "Hg 90%"}, {"frequency_cm-1": 27, "symmetry": "B2", "allowed_in": "Raman and infrared", "gruneisen_parameter": null, "slope_cm-1_per_GPa": null, "kinetic_energy_and_motion": "Hg 91%"}, {"frequency_cm-1": 28, "symmetry": "A1", "allowed_in": "Raman and infrared", "gruneisen_parameter": null, "slope_cm-1_per_GPa": null, "kinetic_energy_and_motion": "Hg 93%"}, {"frequency_cm-1": 31, "symmetry": "B2", "allowed_in": "Raman and infrared", "gruneisen_parameter": null, "slope_cm-1_per_GPa": null, "kinetic_energy_and_motion": "Hg 89%"}, {"frequency_cm-1": 31, "symmetry": "A2", "allowed_in": "Raman", "gruneisen_parameter": null, "slope_cm-1_per_GPa": null, "kinetic_energy_and_motion": "Hg 89%"}, {"frequency_cm-1": 84, "symmetry": "B1", "allowed_in": "Raman and infrared", "gruneisen_parameter": 1.3, "slope_cm-1_per_GPa": 2.0, "kinetic_energy_and_motion": "Hg 98%"}, {"frequency_cm-1": 84, "symmetry": "A2", "allowed_in": "Raman", "gruneisen_parameter": 1.4, "slope_cm-1_per_GPa": 2.1, "kinetic_energy_and_motion": "Hg 98%"}, {"frequency_cm-1": 86, "symmetry": "B2", "allowed_in": "Raman and infrared", "gruneisen_parameter": 1.1, "slope_cm-1_per_GPa": 1.6, "kinetic_energy_and_motion": "Hg 98%"}, {"frequency_cm-1": 89, "symmetry": "A1", "allowed_in": "Raman and infrared", "gruneisen_parameter": 1.4, "slope_cm-1_per_GPa": 2.2, "kinetic_energy_and_motion": "Hg 98%"}, {"frequency_cm-1": 90, "symmetry": "B2", "allowed_in": "Raman and infrared", "gruneisen_parameter": 1.4, "slope_cm-1_per_GPa": 2.3, "kinetic_energy_and_motion": "Hg 96%"}, {"frequency_cm-1": 126, "symmetry": "A1", "allowed_in": "Raman and infrared", "gruneisen_parameter": 2.7, "slope_cm-1_per_GPa": 6.0, "kinetic_energy_and_motion": "Se 71%, Hg 25%; stretches Hg–Se"}, {"frequency_cm-1": 132, "symmetry": "B2", "allowed_in": "Raman and infrared", "gruneisen_parameter": 2.3, "slope_cm-1_per_GPa": 5.5, "kinetic_energy_and_motion": "Se 70%, Hg 25%; stretches Hg–Se"}, {"frequency_cm-1": 132, "symmetry": "B1", "allowed_in": "Raman and infrared", "gruneisen_parameter": 2.4, "slope_cm-1_per_GPa": 5.6, "kinetic_energy_and_motion": "Se 71%, Hg 24%; stretches Hg–Se"}, {"frequency_cm-1": 148, "symmetry": "A2", "allowed_in": "Raman", "gruneisen_parameter": 2.1, "slope_cm-1_per_GPa": 5.5, "kinetic_energy_and_motion": "Se 83%, Hg 16%; stretches Hg–Se"}, {"frequency_cm-1": 149, "symmetry": "A1", "allowed_in": "Raman and infrared", "gruneisen_parameter": 2.1, "slope_cm-1_per_GPa": 5.5, "kinetic_energy_and_motion": "Se 81%, Hg 16%; stretches Hg–Se"}, {"frequency_cm-1": 161, "symmetry": "A2", "allowed_in": "Raman", "gruneisen_parameter": 1.8, "slope_cm-1_per_GPa": 5.2, "kinetic_energy_and_motion": "Se 91%; stretches Hg–Se"}, {"frequency_cm-1": 161, "symmetry": "B1", "allowed_in": "Raman and infrared", "gruneisen_parameter": 1.9, "slope_cm-1_per_GPa": 5.5, "kinetic_energy_and_motion": "Se 91%; stretches Hg–Se"}, {"frequency_cm-1": 168, "symmetry": "B2", "allowed_in": "Raman and infrared", "gruneisen_parameter": 1.7, "slope_cm-1_per_GPa": 5.1, "kinetic_energy_and_motion": "Se 91%; stretches Hg–Se"}, {"frequency_cm-1": 169, "symmetry": "A2", "allowed_in": "Raman", "gruneisen_parameter": 1.8, "slope_cm-1_per_GPa": 5.5, "kinetic_energy_and_motion": "Se 89%; stretches Hg–Se"}, {"frequency_cm-1": 174, "symmetry": "B2", "allowed_in": "Raman and infrared", "gruneisen_parameter": 1.78, "slope_cm-1_per_GPa": 5.6, "kinetic_energy_and_motion": "Se 90%; stretches Hg–Se"}, {"frequency_cm-1": 176, "symmetry": "B1", "allowed_in": "Raman and infrared", "gruneisen_parameter": 1.66, "slope_cm-1_per_GPa": 5.3, "kinetic_energy_and_motion": "Se 90%; stretches Hg–Se"}, {"frequency_cm-1": 177, "symmetry": "A1", "allowed_in": "Raman and infrared", "gruneisen_parameter": 1.66, "slope_cm-1_per_GPa": 5.3, "kinetic_energy_and_motion": "Se 90%; stretches Hg–Se"}, {"frequency_cm-1": 234, "symmetry": "A1", "allowed_in": "Raman and infrared", "gruneisen_parameter": 2.09, "slope_cm-1_per_GPa": 8.8, "kinetic_energy_and_motion": "S 88%; stretches Hg–S"}, {"frequency_cm-1": 238, "symmetry": "B2", "allowed_in": "Raman and infrared", "gruneisen_parameter": 1.7, "slope_cm-1_per_GPa": 7.3, "kinetic_energy_and_motion": "S 88%; stretches Hg–S"}, {"frequency_cm-1": 245, "symmetry": "A2", "allowed_in": "Raman", "gruneisen_parameter": 1.7, "slope_cm-1_per_GPa": 7.5, "kinetic_energy_and_motion": "S 93%; stretches Hg–S"}, {"frequency_cm-1": 253, "symmetry": "B1", "allowed_in": "Raman and infrared", "gruneisen_parameter": 1.65, "slope_cm-1_per_GPa": 7.5, "kinetic_energy_and_motion": "S 87%; stretches Hg–S"}, {"frequency_cm-1": 258, "symmetry": "A1", "allowed_in": "Raman and infrared", "gruneisen_parameter": 1.66, "slope_cm-1_per_GPa": 7.7, "kinetic_energy_and_motion": "S 91%; stretches Hg–S"}, {"frequency_cm-1": 266, "symmetry": "B2", "allowed_in": "Raman and infrared", "gruneisen_parameter": 1.88, "slope_cm-1_per_GPa": 9.0, "kinetic_energy_and_motion": "S 95%; stretches Hg–S"}], "bulk_modulus_GPa": 56, "percent_change_of_axes_for_1_percent_of_volume": {"a": 0.33, "b": 0.36, "c": 0.3}}, "structure": {"cell": {"a": 12.867, "b": 7.407, "c": 7.009}, "sites": [["Hg", "4a", 0, 0.1567, 0], ["Hg", "8b", 0.1621, 0.3294, 0.4802], ["Se", "8b", 0.1648, 0.3302, 0.8613], ["S", "4a", 0, 0.1639, 0.3638]], "relaxed_in": "r²SCAN+rVV10", "starting_structure": "a calculated one from the Alexandria database"}, "ground_state": {"method": "r²SCAN+rVV10", "program": "dft", "energy_above_hull_meV_per_atom": 35, "magnetic_order": "none"}, "notes_on_the_results": {"notes": ["If it's really a metal, free electrons largely hide the infrared lines.", "The lowest frequency is too near zero to tell whether the crystal would distort, since for such a vibration a real one under 20 cm⁻¹ can't be told from an imaginary one.", "Its harmonic spectrum, by frozen waves, leaves it unsettled whether any mode is imaginary.", "The remaining notes are on the crystal's structure and ground state.", "The ground state's bands, in r²SCAN+rVV10, touch or overlap only slightly, and that functional can close a real gap."]}, "run_times": {"this_property": ["r²SCAN+rVV10 relaxation in a fixed cell, 8 runs (12 atoms, 256 k-points): from 35 s (2 steps) to 72 s (5 steps) on 16 vCPUs (Intel Xeon), summing to 7.4 min.", "r²SCAN+rVV10 finite-difference Γ-point phonons with their ground state, 3 runs (12 atoms, 256 k-points): 11 to 23 min each on 16 vCPUs, summing to 50 min.", "Together these used 15 vCPU-hours."]}}